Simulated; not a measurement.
{"series": "Guests put into the same voids of amorphous Cu₅₀Ta₅₀, in which only the guest changes", "guest": "P", "host": "amorphous Cu₅₀Ta₅₀", "what": "One extra P atom, put in turn into each cell's roomiest void and the roomiest that lies 4.5 Å or more from that, and the lowest way that was found out of the place in which it comes to rest. That can be the site of a host atom, which it has pushed away. These are single hops, often uphill or with neighbours moving too, and not a path across the film.", "method": "Plane-wave PAW DFT in our DFT code, in neutral cells at the host's own lattice, with a Gaussian smearing of 0.1 eV and no vibrational terms. r²SCAN relaxed the atoms to about 0.025 eV/Å, and ran climbing-image elastic bands to 0.06, at the one k-point (¼, ¼, ¼) and without the program's default test that a top has only one unstable direction. Its energies are single points with a search for lower electronic states, on a shifted 2×2×2 mesh, with a smooth cutoff centred on 510 eV, and are extrapolated to no smearing. PBEsol and RPBE have the same structures, scaled to the host's volume in that functional, with no relaxation or search of their own, so a very low barrier can come out negative. They start from r²SCAN's state, or for a foreign guest from V to Ni afresh, with a moment on it.", "search": "The learned potential PET-MAD-S 1.6 let the guest fall, up to six times, to any lower state that it found within 2 Å or behind a barrier under 0.3 eV. It then pulled it in up to 16 directions until it rested in a well 2 Å or more away, and relaxed up to six of those paths. r²SCAN ran up to four of the lowest. From r²SCAN's start, another learned potential then made bands to up to 32 points around the guest, and r²SCAN ran up to three of the lowest. Where r²SCAN met a lower start, both searches proposed again from there, for up to six rounds in all. r²SCAN's lowest band from the last start that moves the guest 1.8 Å or more is given, with any that ends in a well preferred. In 1 of the voids a like guest's result pointed to a much lower path or site, so its path, or its whole structure with this guest in its place, was tried too, with more rounds from any lower start. ", "definitions": "The solution energy is the cell's with the guest, less the host's and that of an atom of the guest's element. Where the host relaxed to a lower state once the guest was taken out, that state is the reference (host_settled_by_eV). The barrier is the path's top over its start, and the top over the element is the sum of those two. Any settling of the glass along the path counts in its top and end. An element's reference is its crystal, relaxed in each functional: black P, which swells by over 30% in RPBE. A rate is (kT/h) exp(−barrier/kT), with that prefactor assumed, for a guest that is already at the start. It ignores the hop back, and so is no rate of diffusion. Neighbours lie within 0.45 Å of the sum of the two covalent radii. Charges and volumes are Bader's, and are null where the program warned of unstable basins at or beside the guest, and for Be, whose charges proved erratic. Moments are Hirshfeld's, and in a host that is otherwise no magnet a small one on the cell alone may be an artefact. atoms_near lists those within 3.6 Å of the guest, by their x, y and z from it in Å. band is at the one k-point, and gives each image's distance of the guest from its start in Å, and its energy in eV. Of the other bands, an unfinished one was usually stopped as too high, so its top is no saddle, and one to no well ends under 0.05 eV below its top. band's_warnings are the program's own codes. estimated_change_at_a_relaxed_volume_eV comes from the pressures and the bulk modulus, and isn't included in any value.", "lab_check": "This missed its check. In 16 scored cases in glasses of metals alone, the main method's mean barrier was on average 48% from the measured activation energy of diffusion (Hahn et al., 1987; Dörner and Mehrer, 1991; Sharma et al., 1994; Faupel et al., 2003; Rigoni et al., 2024), and too low in all, where our mark was 20%. So these single hops' barriers and rates shouldn't be taken for those of long-range diffusion. Changes between guests in one glass were off by a mean of 0.18 eV, or 65% of their measured size, and 8 of the 8 over 0.3 eV had the right sign. Ag's mean barrier in CuZr was 32% over a doubtful measurement that we had set aside beforehand. No solution energy was checked.", "known_errors": "Sites differ, so in nitrides and carbides a case's mean solution energy has a standard error of about 0.24 eV (34% of its typical size), and its mean barrier one of 0.23 eV (18%). In other hosts those are 0.16 eV (26%) and 0.18 eV (16%). A missed path leaves a barrier too high, and a missed site leaves a solution energy too high and usually its barrier too low. A settling of the glass that no run exposed counts as binding, and leaves a solution energy too low. The later rounds of the search lowered the first round's top by over 0.1 eV in 161 of 791 voids. In 5% of hops the motion across the top is chiefly the host's, so the barrier of the guest's own step may differ. In 15 cases, a search twice as hard from another seed moved 90 solution energies by a mean of 0.24 eV (31% of their mean size): 22 down and 14 up by over 0.1 eV, and at worst by 2.0. It moved 88 barriers by a mean of 0.29 eV (22% of their mean size): 22 down and 24 up by over 0.1 eV, and at worst by 2.5. It moved those 15 cases' mean barriers by a mean of 0.16 eV (12% of their mean size). Going from the one k-point to the mesh moved 1309 barriers of voids and vacancies by a mean of 0.05 eV (5% of their mean size), and a 3×3×3 mesh then moved 16 voids' barriers by a mean of 0.02 eV (1% of their mean size). VASP's r²SCAN, on the same structures, differed from 23 barriers by a mean of 0.005 eV (0.5% of their mean size). The test of a top's order left 13 voids' barriers unchanged, 12 of them in metallic glasses. Three more, in trial cells of nitrides, gave no comparison, as the repeat found a lower start. No larger cell was tried.", "the_host": {"cells": "3 periodic cells with no surface, chosen from four or five for a low energy and no strong Bragg peak, though so small a cell can be partly ordered or demixed. Learned potentials quenched them from the melt (NEP89, under 1 GPa, at about 2 K/ps; PET-MAD-S 1.6 at about 50 K/ps). The learned PET-MAD-S 1.6 annealed each briefly and kept whichever of 550 or more local disturbances, swaps of unlike atoms among them, lowered it, and r²SCAN relaxed it to about zero stress. Such a glass can still settle further, and a deposited film can be more porous, less pure or crystalline.", "atoms_in_a_cell": {"Cu": 50, "Ta": 50}, "in_r²SCAN_without_spin": {"density_g_cm3": 13.54, "one_cell's_rough_bulk_modulus_GPa": 190, "states_at_the_Fermi_level_per_eV_and_atom": 0.66}}, "over_the_voids": {"solution_energy_eV": {"count": 6, "mean": {"r²SCAN": -1.36, "PBEsol": -1.38, "RPBE": -1.04}, "r²SCAN's_range": [-1.85, -0.73], "r²SCAN's_standard_error": 0.18, "methods'_agreement_beyond_0.05_eV": {"on_each_member's_sign": {"agree": 6, "disagree": 0}, "on_each_pair's_order": {"agree": 13, "disagree": 2}}}, "barrier_eV": {"count": 6, "mean": {"r²SCAN": 0.74, "PBEsol": 0.69, "RPBE": 0.59}, "r²SCAN's_range": [0.59, 0.83], "r²SCAN's_standard_error": 0.04, "methods'_agreement_beyond_0.05_eV": {"on_each_member's_sign": {"agree": 6, "disagree": 0}, "on_each_pair's_order": {"agree": 8, "disagree": 2, "too_close_to_tell": 5}}}, "top_over_the_element_eV": {"count": 6, "mean": {"r²SCAN": -0.62, "PBEsol": -0.68, "RPBE": -0.45}, "r²SCAN's_range": [-1.04, 0.1], "r²SCAN's_standard_error": 0.19, "methods'_agreement_beyond_0.05_eV": {"on_each_member's_sign": {"agree": 4, "disagree": 0, "too_close_to_tell": 2}, "on_each_pair's_order": {"agree": 14, "disagree": 1}}}}, "voids": [{"cell": 1, "solution_energy_eV": {"r²SCAN": -0.73, "PBEsol": -0.77, "RPBE": -0.5}, "barrier_eV": {"r²SCAN": 0.83, "PBEsol": 0.77, "RPBE": 0.61}, "top_over_the_element_eV": {"r²SCAN": 0.1, "PBEsol": -0.01, "RPBE": 0.11}, "end_over_start_eV": {"r²SCAN": 0.77, "PBEsol": 0.74, "RPBE": 0.58}, "log10_of_the_hop's_rate_per_s": {"100 °C": {"r²SCAN": 1.7, "PBEsol": 2.6, "RPBE": 4.7, "spread": 3.0}, "400 °C": {"r²SCAN": 7.0, "PBEsol": 7.4, "RPBE": 8.6, "spread": 1.6}}, "in_r²SCAN": {"start's_distance_from_the_void_Å": 1.3, "at_the_start": {"neighbours": {"Cu": {"count": 5, "shortest_Å": 2.16, "mean_Å": 2.22}, "Ta": {"count": 3, "shortest_Å": 2.49, "mean_Å": 2.68}}, "charge_e": -0.85, "volume_Å³": 14.5, "moment_μB": 0.0, "atoms_near": "Cu 2.08 -0.14 0.55; Cu -1.73 1.21 0.55; Cu -1.60 -0.74 -1.30; Cu -0.11 -0.40 2.19; Cu -0.33 2.05 -1.08; Ta 1.19 -0.32 -2.17; Ta 0.04 -2.70 -0.51; Ta 0.62 2.22 1.61; Cu 2.09 2.13 -0.86; Ta -2.86 -0.92 1.17; Cu -0.88 0.93 -3.09; Cu -1.12 -2.67 1.83; Cu 2.63 -2.11 -0.76"}, "host_atoms_displaced_over_1_Å_at_the_start": {}, "rise_in_the_cell's_pressure_on_insertion_GPa": 1.67, "estimated_change_at_a_relaxed_volume_eV": {"solution_energy": -0.07, "barrier": -0.03}, "at_the_top": {"neighbours": {"Cu": {"count": 5, "shortest_Å": 2.12, "mean_Å": 2.42}, "Ta": {"count": 4, "shortest_Å": 2.41, "mean_Å": 2.68}}, "charge_e": -0.97, "volume_Å³": 15.4, "moment_μB": 0.0, "atoms_near": "Cu 0.19 1.50 1.49; Cu -1.26 -1.77 0.42; Cu 1.50 1.56 -0.85; Ta 0.22 -1.40 -1.95; Ta -2.52 0.51 0.05; Ta 2.37 -0.63 0.79; Cu -1.01 2.47 -0.44; Cu -1.04 0.91 -2.38; Cu 0.89 -2.69 0.81; Ta -0.48 -1.38 2.81; Cu -2.56 -1.80 -1.39; Cu 2.80 -0.42 -1.94; Cu 1.27 0.48 3.24"}, "moving_most_across_the_top": "the guest", "at_the_end": {"neighbours": {"Cu": {"count": 4, "shortest_Å": 2.13, "mean_Å": 2.34}, "Ta": {"count": 4, "shortest_Å": 2.41, "mean_Å": 2.56}}, "charge_e": -1.02, "volume_Å³": 15.3, "moment_μB": 0.0}, "jump_Å": 2.61, "neighbours_left_behind": 5, "other_atoms_that_moved_over_1_Å": ["Cu 1.1"], "band": [[0.0, 0.0], [0.5, 0.09], [1.0, -0.01], [1.3, 0.31], [1.7, 0.68], [2.1, 0.8], [2.6, 0.72], [2.6, 0.74]], "band's_warnings": ["neb_end_point"], "other_bands'_tops_eV": ["0.80", "1.13", "0.65 (to no well)", "1.19 (unfinished)", "1.19 (unfinished)"], "moved_with_spin": false, "rise_in_the_cell's_pressure_from_start_to_top_GPa": 0.32}}, {"cell": 1, "solution_energy_eV": {"r²SCAN": -1.77, "PBEsol": -1.82, "RPBE": -1.63}, "barrier_eV": {"r²SCAN": 0.79, "PBEsol": 0.82, "RPBE": 0.72}, "top_over_the_element_eV": {"r²SCAN": -0.97, "PBEsol": -1.0, "RPBE": -0.92}, "end_over_start_eV": {"r²SCAN": 0.63, "PBEsol": 0.63, "RPBE": 0.63}, "log10_of_the_hop's_rate_per_s": {"100 °C": {"r²SCAN": 2.2, "PBEsol": 1.8, "RPBE": 3.2, "spread": 1.4}, "400 °C": {"r²SCAN": 7.2, "PBEsol": 7.0, "RPBE": 7.8, "spread": 0.8}}, "in_r²SCAN": {"start's_distance_from_the_void_Å": 0.3, "at_the_start": {"neighbours": {"Cu": {"count": 3, "shortest_Å": 2.32, "mean_Å": 2.44}, "Ta": {"count": 5, "shortest_Å": 2.37, "mean_Å": 2.5}}, "charge_e": -1.35, "volume_Å³": 16.0, "moment_μB": 0.0, "atoms_near": "Cu 1.29 -0.55 1.84; Cu -1.19 1.44 -1.41; Ta 2.16 -0.60 -0.77; Ta -2.32 -0.45 0.30; Ta -0.54 1.79 1.66; Ta 0.00 -2.60 0.08; Cu 0.97 2.38 -0.67; Ta -0.27 -1.03 -2.44; Cu 1.16 1.25 -2.81; Ta -1.23 -1.00 2.89; Ta 2.41 1.83 1.73"}, "host_atoms_displaced_over_1_Å_at_the_start": {}, "rise_in_the_cell's_pressure_on_insertion_GPa": 1.6, "estimated_change_at_a_relaxed_volume_eV": {"solution_energy": -0.06, "barrier": -0.04}, "at_the_top": {"neighbours": {"Cu": {"count": 1, "shortest_Å": 2.1, "mean_Å": 2.1}, "Ta": {"count": 6, "shortest_Å": 2.41, "mean_Å": 2.58}}, "charge_e": -1.38, "volume_Å³": 16.8, "moment_μB": 0.0, "atoms_near": "Cu 1.58 0.62 1.23; Ta 1.74 0.59 -1.56; Ta -0.13 -2.09 -1.25; Ta -1.29 0.00 2.08; Ta -2.31 0.49 -0.68; Ta -0.45 2.59 0.63; Ta 2.26 -1.82 0.80; Cu -0.23 -2.52 1.66; Cu 1.10 -0.88 3.10; Ta -0.35 -0.11 -3.40; Cu -1.11 2.33 -2.26"}, "moving_most_across_the_top": "the guest", "at_the_end": {"neighbours": {"Cu": {"count": 2, "shortest_Å": 2.15, "mean_Å": 2.26}, "Ta": {"count": 5, "shortest_Å": 2.38, "mean_Å": 2.51}}, "charge_e": -1.33, "volume_Å³": 16.3, "moment_μB": 0.0}, "jump_Å": 2.0, "neighbours_left_behind": 4, "other_atoms_that_moved_over_1_Å": [], "band": [[0.0, 0.0], [0.3, 0.1], [0.6, 0.37], [1.0, 0.68], [1.4, 0.81], [1.7, 0.71], [2.0, 0.6]], "other_bands'_tops_eV": ["0.81", "1.53", "1.53", "1.79 (unfinished)", "1.93 (unfinished)", "1.95 (unfinished)", "2.39 (unfinished)"], "moved_with_spin": false, "rise_in_the_cell's_pressure_from_start_to_top_GPa": 0.4}}, {"cell": 2, "solution_energy_eV": {"r²SCAN": -0.98, "PBEsol": -1.03, "RPBE": -0.68}, "barrier_eV": {"r²SCAN": 0.77, "PBEsol": 0.74, "RPBE": 0.7}, "top_over_the_element_eV": {"r²SCAN": -0.21, "PBEsol": -0.29, "RPBE": 0.03}, "end_over_start_eV": {"r²SCAN": 0.64, "PBEsol": 0.62, "RPBE": 0.52}, "log10_of_the_hop's_rate_per_s": {"100 °C": {"r²SCAN": 2.5, "PBEsol": 2.9, "RPBE": 3.4, "spread": 0.9}, "400 °C": {"r²SCAN": 7.4, "PBEsol": 7.6, "RPBE": 7.9, "spread": 0.5}}, "in_r²SCAN": {"start's_distance_from_the_void_Å": 0.9, "at_the_start": {"neighbours": {"Cu": {"count": 7, "shortest_Å": 2.16, "mean_Å": 2.34}, "Ta": {"count": 2, "shortest_Å": 2.51, "mean_Å": 2.73}}, "charge_e": -0.76, "volume_Å³": 14.6, "moment_μB": 0.0, "atoms_near": "Cu 0.52 0.94 -1.88; Cu 0.47 0.98 1.92; Cu -1.55 -1.40 0.83; Cu 2.28 0.06 -0.11; Cu 0.80 -1.95 0.94; Cu -1.78 -0.72 -1.58; Ta -1.93 1.58 -0.28; Cu 1.46 -1.43 -1.76; Ta 1.17 2.71 0.08; Cu -2.31 0.70 2.34; Cu 0.23 -0.96 3.28; Cu 2.51 -0.87 2.23; Cu -0.52 -2.74 -2.07"}, "host_atoms_displaced_over_1_Å_at_the_start": {}, "rise_in_the_cell's_pressure_on_insertion_GPa": 1.48, "estimated_change_at_a_relaxed_volume_eV": {"solution_energy": -0.06, "barrier": -0.01}, "at_the_top": {"neighbours": {"Cu": {"count": 7, "shortest_Å": 2.17, "mean_Å": 2.35}, "Ta": {"count": 2, "shortest_Å": 2.57, "mean_Å": 2.77}}, "charge_e": -0.68, "volume_Å³": 14.4, "moment_μB": 0.0, "atoms_near": "Cu -0.03 -1.03 -1.91; Cu -1.16 0.59 1.74; Cu -1.52 1.15 -1.10; Cu 1.20 -0.18 1.84; Cu 1.99 0.33 -1.16; Cu 1.90 -1.71 -0.03; Ta -0.47 -2.32 1.01; Cu 0.76 2.54 -0.94; Ta -2.74 -0.97 -0.56; Cu 2.48 1.79 0.68; Cu -0.03 1.13 -3.05; Cu 0.56 2.47 2.16"}, "moving_most_across_the_top": "the guest", "at_the_end": {"neighbours": {"Cu": {"count": 6, "shortest_Å": 2.18, "mean_Å": 2.31}, "Ta": {"count": 3, "shortest_Å": 2.37, "mean_Å": 2.67}}, "charge_e": -0.88, "volume_Å³": 14.6, "moment_μB": 0.0}, "jump_Å": 2.65, "neighbours_left_behind": 5, "other_atoms_that_moved_over_1_Å": ["Cu 1.0"], "band": [[0.0, 0.0], [0.3, 0.08], [0.8, 0.24], [1.2, 0.43], [1.6, 0.65], [1.9, 0.78], [2.3, 0.7], [2.6, 0.62]], "other_bands'_tops_eV": ["0.78", "0.79", "0.91 (unfinished)", "1.03 (unfinished)", "1.18 (unfinished)"], "moved_with_spin": false, "rise_in_the_cell's_pressure_from_start_to_top_GPa": 0.11}}, {"cell": 2, "solution_energy_eV": {"r²SCAN": -1.32, "PBEsol": -1.38, "RPBE": -1.03}, "barrier_eV": {"r²SCAN": 0.59, "PBEsol": 0.6, "RPBE": 0.51}, "top_over_the_element_eV": {"r²SCAN": -0.73, "PBEsol": -0.78, "RPBE": -0.52}, "end_over_start_eV": {"r²SCAN": -0.78, "PBEsol": -0.73, "RPBE": -0.7}, "log10_of_the_hop's_rate_per_s": {"100 °C": {"r²SCAN": 5.0, "PBEsol": 4.7, "RPBE": 6.0, "spread": 1.3}, "400 °C": {"r²SCAN": 8.8, "PBEsol": 8.6, "RPBE": 9.3, "spread": 0.7}}, "in_r²SCAN": {"start's_distance_from_the_void_Å": 2.3, "at_the_start": {"neighbours": {"Cu": {"count": 4, "shortest_Å": 2.16, "mean_Å": 2.33}, "Ta": {"count": 5, "shortest_Å": 2.48, "mean_Å": 2.71}}, "charge_e": -1.05, "volume_Å³": 15.7, "moment_μB": 0.0, "atoms_near": "Cu -0.42 1.83 1.07; Cu -1.52 -0.74 -1.51; Cu 2.07 -1.17 0.18; Ta 1.28 0.05 -2.13; Cu 1.11 0.33 2.23; Ta -0.58 -2.27 0.92; Ta 2.25 1.60 0.12; Ta -2.39 0.23 1.41; Cu 0.60 -2.43 -1.55; Ta -1.96 2.01 -1.11; Cu -0.56 1.39 -3.23"}, "host_atoms_displaced_over_1_Å_at_the_start": {}, "rise_in_the_cell's_pressure_on_insertion_GPa": 1.41, "estimated_change_at_a_relaxed_volume_eV": {"solution_energy": -0.05, "barrier": -0.02}, "at_the_top": {"neighbours": {"Cu": {"count": 4, "shortest_Å": 2.18, "mean_Å": 2.32}, "Ta": {"count": 4, "shortest_Å": 2.44, "mean_Å": 2.5}}, "charge_e": -1.15, "volume_Å³": 15.1, "moment_μB": 0.0, "atoms_near": "Cu -0.28 -1.07 1.88; Cu -0.07 2.06 0.77; Cu -0.64 -0.26 -2.16; Ta -2.37 0.58 -0.05; Ta 1.35 -1.76 -1.03; Ta 1.78 1.42 -1.13; Ta 2.26 0.00 1.28; Cu -1.49 -2.14 -0.19; Cu -0.88 2.32 -1.83"}, "moving_most_across_the_top": "Cu, 2.2 Å from the guest", "at_the_end": {"neighbours": {"Cu": {"count": 3, "shortest_Å": 2.2, "mean_Å": 2.34}, "Ta": {"count": 6, "shortest_Å": 2.46, "mean_Å": 2.64}}, "charge_e": -1.34, "volume_Å³": 16.1, "moment_μB": 0.0}, "jump_Å": 2.21, "neighbours_left_behind": 4, "other_atoms_that_moved_over_1_Å": ["Cu 2.2"], "band": [[0.0, 0.0], [0.8, 0.62], [1.7, 0.18], [1.9, 0.66], [1.7, 0.51], [2.0, -0.18], [2.2, -0.79]], "other_bands'_tops_eV": ["0.66", "0.70", "1.03", "1.49 (unfinished)", "1.80 (unfinished)"], "moved_with_spin": false, "rise_in_the_cell's_pressure_from_start_to_top_GPa": 0.2}}, {"cell": 3, "doubts": ["Some of these results are doubtful; see the notes after them."], "solution_energy_eV": {"r²SCAN": -1.49, "PBEsol": -1.43, "RPBE": -0.97}, "barrier_eV": {"r²SCAN": 0.64, "PBEsol": 0.5, "RPBE": 0.38}, "top_over_the_element_eV": {"r²SCAN": -0.85, "PBEsol": -0.92, "RPBE": -0.59}, "end_over_start_eV": {"r²SCAN": -0.36, "PBEsol": -0.39, "RPBE": -0.48}, "log10_of_the_hop's_rate_per_s": {"100 °C": {"r²SCAN": 4.2, "PBEsol": 6.1, "RPBE": 7.8, "spread": 3.6}, "400 °C": {"r²SCAN": 8.4, "PBEsol": 9.4, "RPBE": 10.3, "spread": 1.9}}, "in_r²SCAN": {"start's_distance_from_the_void_Å": 2.2, "at_the_start": {"neighbours": {"Cu": {"count": 4, "shortest_Å": 2.22, "mean_Å": 2.34}, "Ta": {"count": 4, "shortest_Å": 2.46, "mean_Å": 2.58}}, "charge_e": -1.1, "volume_Å³": 16.1, "moment_μB": 0.0, "atoms_near": "Cu 1.69 0.29 1.42; Cu 1.40 -1.70 -0.36; Cu -2.08 -0.92 0.08; Ta -1.18 1.40 -1.65; Ta -1.05 1.48 1.79; Ta -0.47 -1.41 2.18; Cu 0.33 -0.90 -2.47; Ta 2.17 1.08 -1.09; Cu -0.43 -3.28 0.10; Cu -0.90 3.35 0.09; Cu -1.54 -2.30 -2.11"}, "host_atoms_displaced_over_1_Å_at_the_start": {"Cu": 2}, "rise_in_the_cell's_pressure_on_insertion_GPa": 1.5, "estimated_change_at_a_relaxed_volume_eV": {"solution_energy": -0.05, "barrier": -0.01}, "at_the_top": {"neighbours": {"Cu": {"count": 4, "shortest_Å": 2.25, "mean_Å": 2.42}, "Ta": {"count": 5, "shortest_Å": 2.51, "mean_Å": 2.64}}, "charge_e": -1.17, "volume_Å³": 16.3, "moment_μB": 0.0, "atoms_near": "Cu -1.68 -1.49 -0.13; Cu 1.99 0.16 1.41; Cu 1.74 -1.69 -0.33; Ta -0.57 1.62 1.83; Ta -0.67 1.68 -1.77; Ta -0.12 -1.44 2.11; Cu 0.46 -0.82 -2.38; Ta 2.15 1.03 -0.98; Ta -2.72 1.25 0.29; Cu 0.10 -3.39 0.17"}, "moving_most_across_the_top": "Cu, 6.3 Å from the guest", "at_the_end": {"neighbours": {"Cu": {"count": 2, "shortest_Å": 2.2, "mean_Å": 2.45}, "Ta": {"count": 7, "shortest_Å": 2.46, "mean_Å": 2.58}}, "charge_e": -1.53, "volume_Å³": 16.5, "moment_μB": 0.0}, "jump_Å": 2.23, "neighbours_left_behind": 4, "other_atoms_that_moved_over_1_Å": ["Cu 1.6"], "band": [[0.0, 0.0], [0.3, 0.22], [0.5, 0.7], [0.1, 0.37], [0.0, 0.25], [0.2, 0.45], [0.6, 0.5], [1.9, 0.0], [2.1, -0.41], [2.2, -0.34], [2.2, -0.45]], "other_bands'_tops_eV": ["0.70", "1.02 (unfinished)", "1.10 (unfinished)", "1.16 (unfinished)", "1.78 (unfinished)"], "moved_with_spin": false, "rise_in_the_cell's_pressure_from_start_to_top_GPa": 0.09}, "notes_on_the_results": {"doubts": ["The motion across the top is chiefly that of other atoms, so the barrier of the hopping atom's own step may differ."]}}, {"cell": 3, "solution_energy_eV": {"r²SCAN": -1.85, "PBEsol": -1.82, "RPBE": -1.46}, "barrier_eV": {"r²SCAN": 0.81, "PBEsol": 0.74, "RPBE": 0.62}, "top_over_the_element_eV": {"r²SCAN": -1.04, "PBEsol": -1.08, "RPBE": -0.84}, "end_over_start_eV": {"r²SCAN": 0.54, "PBEsol": 0.47, "RPBE": 0.26}, "log10_of_the_hop's_rate_per_s": {"100 °C": {"r²SCAN": 1.9, "PBEsol": 2.9, "RPBE": 4.5, "spread": 2.6}, "400 °C": {"r²SCAN": 7.1, "PBEsol": 7.6, "RPBE": 8.5, "spread": 1.4}}, "in_r²SCAN": {"start's_distance_from_the_void_Å": 1.0, "at_the_start": {"neighbours": {"Cu": {"count": 2, "shortest_Å": 2.2, "mean_Å": 2.45}, "Ta": {"count": 7, "shortest_Å": 2.46, "mean_Å": 2.58}}, "charge_e": -1.53, "volume_Å³": 16.5, "moment_μB": 0.0, "atoms_near": "Cu 1.15 -1.38 -1.28; Ta -1.34 2.05 -0.11; Ta 1.77 -0.91 1.51; Ta -1.32 -0.29 2.16; Ta 1.06 1.94 1.34; Ta -1.17 -0.09 -2.31; Ta -0.43 -2.59 0.57; Ta 1.39 1.22 -1.96; Cu -2.63 -0.53 -0.22"}, "host_atoms_displaced_over_1_Å_at_the_start": {"Cu": 4}, "rise_in_the_cell's_pressure_on_insertion_GPa": 1.54, "estimated_change_at_a_relaxed_volume_eV": {"solution_energy": -0.06, "barrier": -0.02}, "at_the_top": {"neighbours": {"Cu": {"count": 4, "shortest_Å": 2.2, "mean_Å": 2.54}, "Ta": {"count": 5, "shortest_Å": 2.44, "mean_Å": 2.59}}, "charge_e": -1.23, "volume_Å³": 16.7, "moment_μB": 0.0, "atoms_near": "Cu -0.71 -1.96 -0.71; Ta -0.40 1.61 -1.79; Ta -0.42 1.57 1.90; Ta 0.04 -1.46 2.03; Cu 1.92 -1.69 -0.33; Cu 2.17 0.11 1.45; Ta 2.30 0.96 -0.92; Cu 0.63 -0.95 -2.51; Ta -2.57 1.24 0.31; Ta -2.61 -0.55 -1.97; Cu -0.33 3.46 0.12"}, "moving_most_across_the_top": "the guest", "at_the_end": {"neighbours": {"Cu": {"count": 2, "shortest_Å": 2.17, "mean_Å": 2.28}, "Ta": {"count": 6, "shortest_Å": 2.47, "mean_Å": 2.6}}, "charge_e": -1.3, "volume_Å³": 16.3, "moment_μB": 0.0}, "jump_Å": 3.54, "neighbours_left_behind": 7, "other_atoms_that_moved_over_1_Å": ["Cu 1.3", "Cu 1.1", "Cu 1.0"], "band": [[0.0, 0.0], [0.0, 0.1], [0.1, 0.04], [0.2, 0.18], [0.5, 0.54], [1.6], [2.0, 0.89], [2.2, 0.8], [2.3, 0.6], [2.6, 0.81], [3.5, 0.59]], "other_bands'_tops_eV": ["1.13", "1.36", "1.33 (unfinished)", "2.09 (unfinished)", "2.12 (unfinished)"], "moved_with_spin": false, "rise_in_the_cell's_pressure_from_start_to_top_GPa": 0.22}}], "run_times": ["a search for paths on the learned potential PET-MAD-S 1.6 (101 atoms): 2,536 s on 16 vCPUs (Intel Xeon).", "r²SCAN relaxations and elastic bands in our DFT code, for a guest in a void, 14 runs (101 atoms): 29 to 135 s each on one H100.", "searches for saddles and their ends with a learned potential, and not DFT, 6 runs (101 atoms): 51 to 122 s each on one shared H100.", "searches for lower electronic states, and single points in r²SCAN, PBEsol and RPBE, in our DFT code, 7 runs (100 to 101 atoms): 58 to 158 s each on one H100.", "r²SCAN relaxation of an element's crystal in our DFT code (4 atoms): 27 s on 8 vCPUs (AMD EPYC).", "PBEsol relaxation of an element's crystal in our DFT code (4 atoms): 21 s on 8 vCPUs (AMD EPYC).", "RPBE relaxation of an element's crystal in our DFT code (4 atoms): 36 s on 8 vCPUs (AMD EPYC).", "searches for lower electronic states, and single points in r²SCAN, PBEsol and RPBE, in our DFT code, 2 runs (100 atoms): 49 to 52 s each on one H200."]}